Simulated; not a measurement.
{"formula": "Mg2TiGeN4", "space_group": "Pmn2_1", "property": "Seebeck coefficient against doping and temperature", "of": {"carriers": "holes"}, "method": {"name": "Boltzmann equation at a constant relaxation time, on r²SCAN's bands with spin–orbit coupling", "program": "The DFT code and BoltzTraP2 26.3.1", "known_error": "In our only tests with gaps over 1 eV in r²SCAN, on three oxides and TiCoSb, whose gaps reach 2.2 eV, it fell short of all 14 measured coefficients, typically by a third."}, "notes": ["BoltzTraP2 interpolated the bands from 150 k-points that symmetry leaves distinct, and misses further points near the edges by about 2 meV.", "Each mass is that of one parabolic band with as many holes and the same conductivity or Seebeck coefficient.", "The values without an axis are for grains of all orientations side by side.", "While one sign of carrier conducts, the coefficient depends on how the relaxation time changes with energy, and not on its length. The second set of values has scattering in proportion to the density of states, which in doped crystals missed measurements by more, nearly always falling short, and sometimes had the wrong sign.", "Doping only moves the Fermi level in the static crystal's bands, which is crude at 10²¹ per cm³. Phonon drag and polarons are left out, and whether the crystal can be so doped or so heated isn't calculated.", "The remaining notes are on the crystal's structure and ground state.", "The gap in r²SCAN is typically 20 to 30% too narrow, by our tests."], "caution": "Some of these results are doubtful; see the notes after them.", "values": {"net_doping_per_cm3": [1e+18, 1e+19, 1e+20, 1e+21], "seebeck_coefficient_microvolt_per_K": {"300 K": [624, 427, 237, 100], "600 K": [742, 544, 349, 173], "900 K": [804, 606, 409, 219]}, "seebeck_coefficient_with_scattering_by_density_of_states_microvolt_per_K": {"300 K": [557, 360, 172, 17], "600 K": [656, 458, 262, 82], "900 K": [721, 523, 326, 137]}, "seebeck_coefficient_by_axis_microvolt_per_K": {"a": {"300 K": [613, 416, 224, 77], "600 K": [723, 525, 330, 156], "900 K": [794, 596, 399, 213]}, "b": {"300 K": [639, 442, 252, 123], "600 K": [766, 568, 372, 193], "900 K": [818, 619, 422, 229]}, "c": {"300 K": [625, 428, 238, 100], "600 K": [741, 543, 347, 170], "900 K": [802, 604, 406, 216]}}, "conductivity_over_relaxation_time_1e18_per_ohm_m_s": {"300 K": [0.016, 0.16, 1.5, 12], "600 K": [0.011, 0.11, 1.1, 9.3], "900 K": [0.0079, 0.079, 0.78, 7.0]}, "conductivity_over_relaxation_time_by_axis_1e18_per_ohm_m_s": {"a": {"300 K": [0.015, 0.15, 1.5, 10], "600 K": [0.0093, 0.093, 0.9, 7.1], "900 K": [0.0061, 0.061, 0.6, 5.2]}, "b": {"300 K": [0.011, 0.1, 1.0, 9.7], "600 K": [0.0087, 0.087, 0.87, 8.0], "900 K": [0.0068, 0.068, 0.67, 6.3]}, "c": {"300 K": [0.022, 0.22, 2.1, 17], "600 K": [0.016, 0.15, 1.5, 13], "900 K": [0.011, 0.11, 1.1, 9.6]}}, "fermi_level_below_the_valence_band_top_eV": {"300 K": [-0.12, -0.06, 0.0, 0.1], "600 K": [-0.32, -0.2, -0.08, 0.06], "900 K": [-0.55, -0.37, -0.19, 0.0]}, "conductivity_mass_in_electron_masses": {"300 K": [1.8, 1.8, 1.8, 2.3], "600 K": [2.5, 2.5, 2.6, 3.0], "900 K": [3.6, 3.6, 3.6, 4.0]}, "seebeck_mass_in_electron_masses": {"300 K": [2.8, 2.8, 2.8, 3.6], "600 K": [3.4, 3.4, 3.5, 3.8], "900 K": [3.7, 3.7, 3.7, 3.8]}, "highest_power_factor_over_relaxation_time_1e10_W_per_m_K2_s": {"300 K": 12, "600 K": 28, "900 K": 34}, "doping_at_that_power_factor_per_cm3": {"300 K": 1e+21, "600 K": 1e+21, "900 K": 1e+21}, "seebeck_coefficient_at_that_power_factor_microvolt_per_K": {"300 K": 100, "600 K": 173, "900 K": 219}, "gap_of_these_bands_eV": 3.06}, "structure": {"cell": {"a": 6.505, "b": 5.762, "c": 5.15}, "sites": [["Mg", "4b", 0.2491, 0.1693, 0], ["Ti", "2a", 0, 0.3417, 0.4941], ["Ge", "2a", 0, 0.6644, 0.991], ["N", "2a", 0, 0.3636, 0.1252], ["N", "2a", 0, 0.6479, 0.6289], ["N", "4b", 0.2439, 0.8161, 0.0894]], "relaxed_in": "r²SCAN", "starting_structure": "a calculated one from the Alexandria database"}, "ground_state": {"method": "r²SCAN", "program": "dft", "energy_above_hull_meV_per_atom": 80, "magnetic_order": "none"}, "notes_on_the_results": {"notes": ["The bands have a gap of 3.06 eV, against a gap of 3.07 eV without spin–orbit coupling.", "Within 0.3 eV of their top, the valence bands have maxima at a point near k = (0, 0, 0.43) (2 valleys), at a point near k = (0.5, 0.28, 0.31) (4 valleys, 0.14 eV lower) and at the zone-boundary point k = (0.5, 0.5, 0) (one valley, in one spin–orbit branch, 0.21 eV lower). Here k is in the reciprocal axes of the conventional cell. Valleys with a barrier of under 15 meV between them count as one. Where the coupling parts the spins, a valley that is named for a point may lie beside it.", "The highest power factor is sought among the dopings of 10¹⁷ to 10²¹ per cm³ that give the coefficient the carriers' own sign, and leave the Fermi level within 0.5 eV of the gap. At 300, 600 and 900 K it is still rising at one of those limits."]}, "run_times": {"this_property": ["r²SCAN+SOC single point with band energies, 3 runs (16 atoms, 48 k-points): from 21 s (bands at 30 k-points) to 51 s (bands at 115 k-points) on 16 vCPUs (Intel Xeon), summing to 1.8 min.", "BoltzTraP2, band interpolation and Boltzmann transport (16 atoms, 30 bands, 150 irreducible k-points): 9 s on 4 vCPUs (AMD EPYC).", "BoltzTraP2, band interpolation and search for valleys (16 atoms, 30 bands, 150 irreducible k-points): 3 s on 4 vCPUs (AMD EPYC).", "Together these used 30 vCPU-minutes."]}}